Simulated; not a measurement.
{"series": "The resistance of the Σ49 (853)[-111] symmetric tilt boundary in cubic conductors", "what_changes": "the conductor, and with it any crystal structure and the boundary's lowest form, such as which element lies on its plane", "about": "These values are gathered from the members' own records, and the series may have further members that aren't given here. A pair of members is compared in the methods that have both. The methods disagree on it if two put it in opposite orders, each by more than any stated margin, and it's otherwise too close to tell if one is within that margin. Signs are counted likewise. A percentage is null where the mean size is within the margin. Agreement between methods doesn't show that they're right.", "quantities": [{"quantity": "the specific resistance at 300 K, in fΩ m²", "methods_and_checks": [{"for": ["Cu (fcc)", "Al (fcc)", "Mo (bcc)", "Rh (fcc)"], "about": "Landauer transmission from plane-wave DFT, in r²SCAN, PBEsol and LAK (the meta-GGA of Lebeda, Aschebrock and Kümmel), across one flat, ordered boundary that r²SCAN relaxed from potentials' proposals. The resistance leaves out the perfect crystals' ballistic one. This method missed its lab check. As a share of what measured polycrystals show for each boundary crossed, which is itself uncertain by up to twofold, the median resistance of clean coincidence boundaries was about 90% in Al, 20% in Cu and 20% in Ni. Against less certain measurements it was about 50% in Au and 80% in Mo. Aluminium's coherent twin resisted 9 times as much as in its one measurement, in each of two programs. Earlier studies by this method missed too, as real boundaries in bulk metals resisted more than the calculated ones."}, {"for": ["Ir (fcc)", "Ta (bcc)", "W (bcc)"], "about": "Landauer transmission from plane-wave DFT, in r²SCAN, PBEsol, LAK (the meta-GGA of Lebeda, Aschebrock and Kümmel) and PBEsol+SOC (with spin–orbit coupling), across one flat, ordered boundary that r²SCAN relaxed from potentials' proposals. The resistance leaves out the perfect crystals' ballistic one. This method missed its lab check. As a share of what measured polycrystals show for each boundary crossed, which is itself uncertain by up to twofold, the median resistance of clean coincidence boundaries was about 90% in Al, 20% in Cu and 20% in Ni. Against less certain measurements it was about 50% in Au and 80% in Mo. Aluminium's coherent twin resisted 9 times as much as in its one measurement, in each of two programs. Earlier studies by this method missed too, as real boundaries in bulk metals resisted more than the calculated ones."}], "members": [{"member": "Cu (fcc)", "r²SCAN": 0.164, "PBEsol": 0.163, "LAK": 0.17}, {"member": "Al (fcc)", "r²SCAN": 0.369, "PBEsol": 0.325, "LAK": 0.381}, {"member": "Ir (fcc)", "note": "In the transmission's longer slab r²SCAN leaves a force of 0.10 eV/Å on a relaxed atom.", "r²SCAN": 0.69, "PBEsol": 0.666, "LAK": 0.736, "PBEsol+SOC": 0.691}, {"member": "Mo (bcc)", "note": "In the transmission's longer slab r²SCAN leaves a force of 0.11 eV/Å on a relaxed atom.", "r²SCAN": 0.832, "PBEsol": 0.804, "LAK": 0.868}, {"member": "Rh (fcc)", "r²SCAN": 0.469, "PBEsol": 0.476, "LAK": 0.457}, {"member": "Ta (bcc)", "r²SCAN": 0.773, "PBEsol": 0.722, "LAK": 0.834, "PBEsol+SOC": 0.731}, {"member": "W (bcc)", "note": "In the transmission's longer slab r²SCAN leaves a force of 0.12 eV/Å on a relaxed atom.", "r²SCAN": 1.25, "PBEsol": 1.17, "LAK": 1.46, "PBEsol+SOC": 1.36}], "agreement": {"margin": 0.02, "all methods": {"on_each_member's_sign": {"agree": 7, "disagree": 0}, "on_each_pair's_order": {"agree": 21, "disagree": 0}}, "PBEsol against r²SCAN": {"on_each_member's_sign": {"agree": 7, "disagree": 0}, "on_each_pair's_order": {"agree": 21, "disagree": 0}, "mean_difference": -0.0316, "mean_absolute_difference_as_percent_of_the_mean_size": 5.2, "mean_absolute_difference_in_changes_between_members_as_percent_of_their_mean_size": 8.5}, "LAK against r²SCAN": {"on_each_member's_sign": {"agree": 7, "disagree": 0}, "on_each_pair's_order": {"agree": 21, "disagree": 0}, "mean_difference": 0.0513, "mean_absolute_difference_as_percent_of_the_mean_size": 8.4, "mean_absolute_difference_in_changes_between_members_as_percent_of_their_mean_size": 18.0}, "PBEsol+SOC against r²SCAN": {"on_each_member's_sign": {"agree": 3, "disagree": 0}, "on_each_pair's_order": {"agree": 3, "disagree": 0}, "mean_difference": 0.023, "mean_absolute_difference_as_percent_of_the_mean_size": 5.6, "mean_absolute_difference_in_changes_between_members_as_percent_of_their_mean_size": 27.1}}}]}